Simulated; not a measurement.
{"formula": "Mn3As", "space_group": "I4/mmm", "property": "magnetic ground state among collinear orders", "method": {"name": "r²SCAN", "program": "dft", "known_error": "On metals of V to Ni other than oxides and halides in our tests, it told rightly whether a magnet has a net moment or is an antiferromagnet in 82 of 96, made strong magnets' net moments 14% too large on average, and gave moments to 13 of 22 that have no magnetic order. Its competing phases and elements may have used any of our builds. Put on one zero, their energies agreed within 0.13 meV per atom in nine of ten, but about one magnetic run in fifty ended in another state."}, "notes": ["The moments are spins alone, and a site's is that within a sphere whose radius is about 0.4 of its atom's shortest bond.", "A label such as Mn1 counts that element's sites, in the structure's order.", "Moments that are too large can reverse the polarisation's sign, as they do in iron.", "In our tests r²SCAN made most magnetic metals' net moments too large, a few by over half. A weak moment can be several times too large, and even a large one may not be real.", "r²SCAN's large moments on Mn made several metals' volumes over 5% too large in our tests."], "caution": "Some of these results are doubtful; see the notes after them.", "structure": {"cell": {"a": 3.778, "c": 7.87}, "sites": [["Mn", "2a", 0, 0, 0], ["Mn", "4d", 0, 0.5, 0.25], ["As", "2b", 0, 0, 0.5]], "relaxed_in": "r²SCAN", "starting_structure": "a calculated one from the Alexandria database"}, "values": {"magnetic_order": "ferrimagnetic", "kind_of_order_is_decided_in_this_method": true, "net_moment_μB_per_formula_unit": 2.64, "magnetisation_T": 0.55, "site_moments_μB": {"Mn1": -3.84, "Mn2": 3.28}, "spin_polarisation_at_fermi_level_percent": -24, "list_of_orders": [{"order": "the ground state's order (spins opposed in none of the Mn2–Mn2 pairs at 2.67 Å, all of the Mn1–Mn2 pairs at 2.73 Å and none of the Mn1–Mn1 pairs at 3.78 Å)", "energy_meV_per_magnetic_atom": -143}, {"order": "spins opposed in none of the Mn2–Mn2 pairs at 2.67 Å, half of the Mn1–Mn2 pairs at 2.73 Å and none of the Mn1–Mn1 pairs at 3.78 Å", "energy_meV_per_magnetic_atom": -90}, {"order": "spins opposed in all of the Mn2–Mn2 pairs at 2.67 Å, half of the Mn1–Mn2 pairs at 2.73 Å and none of the Mn1–Mn1 pairs at 3.78 Å", "energy_meV_per_magnetic_atom": -63}, {"order": "parallel spins", "energy_meV_per_magnetic_atom": 0}]}, "ground_state": {"method": "r²SCAN", "program": "dft", "energy_above_hull_meV_per_atom": 122}, "notes_on_the_results": {"notes": ["By their coarse meshes of k-points, the list's energies can be several meV off.", "The polarisation is averaged over about 0.1 eV, and is negative since it favours the minority spin.", "The crystal's relaxation began in space group Fm-3m with 4 atoms in the primitive cell, and didn't keep that symmetry.", "The crystal lies 122 meV per atom above another structure of this formula, one from the Materials Project in space group Cmcm.", "Spins are parallel out to 2.67 Å, and opposed in all of the Mn1–Mn2 pairs at 2.73 Å and in none of the Mn1–Mn1 pairs at 3.78 Å.", "This is the lowest state found from 34 collinear starts. The list's distances and energies, per Mn, are from rougher runs with fewer k-points, on one structure close to the final one. With the two compared states relaxed and with the full k-points, this state lies 117 meV per Mn below parallel spins. The list leaves out further states."]}}